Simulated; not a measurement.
{"formula": "Sr2In5Al3", "space_group": "P-4m2", "property": "relaxed structure and formation energy", "method": {"name": "r²SCAN", "program": "dft", "known_error": "On alloys and other crystals with few anions or none in our tests, it missed measured formation enthalpies by 0.05 eV per atom and volumes by 1.5% on average. Its competing phases and elements may have used any of our builds. Put on one zero, their energies agreed within 0.13 meV per atom in nine of ten, but about one magnetic run in fifty ended in another state."}, "notes": ["A learned potential took the relaxation's first steps, and DFT finished it. No distortion of lower symmetry was looked for, except any that an order of spins or orbitals brings, so the crystal may be unstable against one.", "The hull is built from a list of measured and predicted phases of these elements, in the same method. Most of those were relaxed by a learned potential and then loosely by DFT, which in a few left the potential's cell as it was.", "The states at the Fermi level are averaged over about 0.1 eV.", "A label such as In1 counts that element's sites, in the structure's order.", "The formation energy is relative to fcc Sr (ferromagnetic in r²SCAN, unlike the real metal; the moments lower that metal by about 8 meV per Sr atom), tetragonal In and fcc Al.", "Our list of phases has no other structure of this formula, so none was compared."], "structure": {"cell": {"a": 4.746, "c": 11.698}, "sites": [["Sr", "2g", 0, 0.5, 0.2627], ["In", "1a", 0, 0, 0], ["In", "1b", 0.5, 0.5, 0], ["In", "1c", 0.5, 0.5, 0.5], ["In", "2g", 0, 0.5, 0.8513], ["Al", "1d", 0, 0, 0.5], ["Al", "2g", 0, 0.5, 0.6231]], "relaxed_in": "r²SCAN", "before_relaxation": {"source": "a calculated one from the Alexandria database", "space_group": "P-4m2", "cell": {"a": 4.763, "c": 11.843}, "sites": [["Sr", "2g", 0, 0.5, 0.265], ["In", "1a", 0, 0, 0], ["In", "1b", 0.5, 0.5, 0], ["In", "1c", 0.5, 0.5, 0.5], ["In", "2g", 0, 0.5, 0.8492], ["Al", "1d", 0, 0, 0.5], ["Al", "2g", 0, 0.5, 0.6213]]}}, "values": {"formation_energy_eV_per_atom": -0.335, "energy_above_hull_meV_per_atom": 46, "cohesive_energy_eV_per_atom": 2.97, "band_gap_eV": 0.0, "states_at_fermi_level_per_eV_per_atom": 0.21, "unenhanced_sommerfeld_coefficient_mJ_per_K2_per_mol_of_atoms": 0.49, "density_g_per_cm3": 5.23, "volume_Å3_per_atom": 26.35, "magnetic_order": "none", "dimensions_of_bonding": 3, "is_polar": false, "nearest_neighbours_Å": {"In–Al": 2.67, "Al–Al": 2.78, "In–In": 2.94, "Sr–In": 3.61}, "neighbours": {"Sr": "10 In (4 at 3.61, 2 at 3.65 and 4 at 3.88 Å) and 6 Al (4 at 3.61 and 2 at 3.65 Å)", "In1 and In2": "8 In (4 at 2.94 and 4 at 3.36 Å) and 4 Sr at 3.88 Å [distorted cuboctahedron]", "In3": "8 Al (4 at 2.78 and 4 at 3.36 Å) and 4 Sr at 3.65 Å [distorted cuboctahedron]", "In4": "1 Al at 2.67 Å, 4 In at 2.94 Å and 4 Sr at 3.61 Å", "Al1": "4 Al at 2.78 Å, 4 In at 3.36 Å and 4 Sr at 3.65 Å [distorted cuboctahedron]", "Al2": "3 In (1 at 2.67 and 2 at 2.78 Å), 2 Al at 2.78 Å and 4 Sr at 3.61 Å"}, "lowest_mixture_of_other_formulas": [{"formula": "SrIn2", "space_group": "P6_3/mmc", "share_of_atoms": 0.45, "formation_energy_eV_per_atom": -0.621, "structure_is_from": "the Materials Project"}, {"formula": "Al", "share_of_atoms": 0.3}, {"formula": "SrIn4", "space_group": "I4/mmm", "share_of_atoms": 0.25, "formation_energy_eV_per_atom": -0.407, "structure_is_from": "the Materials Project"}], "energy_above_that_mixture_meV_per_atom": 46}, "notes_on_the_results": {"notes": ["No moments survive from a start with parallel spins.", "It has no gap, as the valence and conduction bands overlap, by at least 0.61 eV."]}, "run_times": {"relaxation_and_ground_state": ["The learned potential PET-MAD, first guess at the structure, which DFT may not use (10 atoms): 9 s on 4 vCPUs (AMD EPYC).", "r²SCAN single point, 4 runs (10 atoms): from 9 s (128 k-points, light settings) to 25 s (384 k-points) on 4 vCPUs (AMD EPYC), summing to 65 s.", "r²SCAN relaxation, 2 runs (10 atoms): 8 s (144 k-points, 5 steps) and 15 s (384 k-points, 6 steps) on 16 vCPUs (AMD EPYC).", "r²SCAN single point with band energies, 2 runs (10 atoms, 196 k-points): 14 s (bands at 104 k-points) and 17 s (bands at 288 k-points) on 16 vCPUs (AMD EPYC).", "r²SCAN single point with band energies, 2 runs (10 atoms, 196 k-points): 13 s (bands at 26 k-points) and 16 s (bands at 40 k-points) on 4 vCPUs (AMD EPYC).", "Together these used 21 vCPU-minutes."]}}